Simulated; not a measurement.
{"formula": "Ba3CeSe7", "space_group": "Imm2", "property": "Bader charges", "method": {"name": "r²SCAN+rVV10, with Bader's analysis of the density", "program": "our DFT code", "known_error": "In our tests on over 100 crystals, our DFT code's and VASP's mean charges of an element differed by 0.01 e in the median, and by about 0.3 e at most, in perchlorates, where our DFT code's match a calculation with all the electrons."}, "notes": ["Sites are numbered by element in the order of the structure's list, and are given only where an element's atoms differ by 0.05 e or more.", "A Bader charge is not an oxidation state: in a salt it's usually smaller, and in an alloy it also counts how the atoms share the space.", "Our own script averages the atoms' charges, and gives any maximum of the density on a bond between two like atoms of a non-metal or metalloid to those atoms.", "The remaining notes are on the crystal's structure and ground state.", "r²SCAN leaves the 4f electron of trivalent Ce at the Fermi level, which can make an insulator a metal. A partly filled 4f shell has several states in r²SCAN, and a calculation can end in one that is up to 0.1 eV per atom above the lowest."], "caution": "The crystal's structure or ground state is in some doubt; see the notes after the results.", "structure": {"cell": {"a": 5.784, "b": 12.408, "c": 9.49}, "sites": [["Ba", "2a", 0, 0, 0], ["Ba", "4d", 0, 0.2596, 0.2907], ["Ce", "2b", 0, 0.5, 0.9086], ["Se", "2a", 0, 0, 0.3543], ["Se", "4c", 0.295, 0, 0.6972], ["Se", "4d", 0, 0.2683, 0.9463], ["Se", "4d", 0, 0.4044, 0.6146]], "relaxed_in": "r²SCAN+rVV10", "starting_structure": "a calculated one, made by putting other elements into a structure from the Materials Project or the Crystallography Open Database and relaxing it with the learned potential PET-OMat"}, "values": {"mean_charges_e": {"Ba": 1.44, "Ce": 1.85, "Se": -0.88}, "charges_of_unlike_sites_e": {"Se1": -1.16, "Se2": -0.63, "Se3": -1.22, "Se4": -0.65}, "mean_basin_volumes_Å3": {"Ba": 27.2, "Ce": 19.1, "Se": 34.1}}, "ground_state": {"method": "r²SCAN+rVV10", "program": "our DFT code", "energy_above_hull_meV_per_atom": 0, "magnetic_order": "none"}, "notes_on_the_results": {"notes": ["The remaining notes are on the crystal's structure and ground state.", "At its size, the gap in r²SCAN+rVV10 is typically 20 to 40% too narrow, by our tests, and can be under half the real one.", "Its Ce comes out tetravalent, with no moment, which is doubtful in a compound without N, O, F or Cl: in our tests Ce was trivalent in all 30 such compounds that had a gap and a measured structure, though most of their formulas ask for that. So the real crystal, if it exists, may have moments on Ce, and then a narrower gap or none, whatever the method's usual error."]}, "run_times": {"this_property": ["Our DFT code, r²SCAN+rVV10 single point with Bader charges (11 atoms, 135 k-points): 70 s on 4 vCPUs (AMD EPYC)."]}}